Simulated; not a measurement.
{"formula": "Sc4SeS3", "space_group": "Cmmm", "property": "surface energy and work function", "of": {"face": "(1 1 0)", "termination": "half a plane of SeS, with 2 Sc at 1.63 Å beneath it as cut"}, "method": {"name": "r²SCAN on a slab", "program": "dft", "known_error": "In our r²SCAN tests, work functions were 0.2 eV too low on average and up to 0.7 (37 faces of 16 crystals), and five elements' mean surface energies within 21% of measurement; compounds' are untested."}, "notes": ["The surface stress is rough: in our test on one face of a metal, it went from 0.8 to 1.9 N/m with the mesh and the thickness.", "The cut leaves half of one plane on each side, and a face that ends in a whole plane can have very different values.", "The cut breaks 12.5 Sc–S (2.64 Å) and 12.5 Sc–Se (2.76 Å) bonds per nm², for the two new faces together.", "The slab is bare and stoichiometric. A learned potential (PET-OMat) chose its cut and starting positions, from which r²SCAN relaxed it. A reconstruction may have been missed, and no other thickness was tried."], "caution": "The crystal's structure or ground state is in some doubt; see the notes after the results.", "values": {"surface_energy_J_per_m2": 1.19, "work_function_eV": 4.63, "tensile_surface_stress_averaged_over_directions_N_per_m": 1.7, "outer_atoms_move_out_from_slab_middle_A": {"S": -0.11, "Se": 0.05}}, "structure": {"cell": {"a": 7.48, "b": 10.549, "c": 3.724}, "sites": [["Sc", "4g", 0.2283, 0, 0], ["Sc", "4j", 0, 0.2384, 0.5], ["Se", "2c", 0.5, 0, 0.5], ["S", "2d", 0, 0, 0.5], ["S", "4e", 0.25, 0.25, 0]], "relaxed_in": "r²SCAN", "starting_structure": "a calculated one from the Alexandria database", "slab": {"atoms": 48, "thickness_A": 18.3, "surface_cell": {"a": 6.47, "b": 7.45, "gamma": 90.0}}}, "ground_state": {"method": "r²SCAN", "program": "dft", "energy_above_hull_meV_per_atom": 32, "magnetic_order": "none"}, "notes_on_the_results": {"notes": ["The remaining notes are on the crystal's structure and ground state.", "Another structure of this formula, one built by analogy with a form of Y₄SeS₃, in space group P6_3/mmc, lies 21 meV per atom below the crystal."]}, "run_times": {"this_property": ["The learned potential PET-OMat, first guess at the structure, which DFT may not use (8 atoms): 8 s on 4 vCPUs (AMD EPYC).", "The learned potential PET-OMat, screening and relaxations of candidate slabs, 3 runs (at most 112 atoms): from 27 s (1 face) to 2.5 min (13 faces) on 16 vCPUs (AMD EPYC), summing to 4.1 min.", "r²SCAN relaxation in a fixed cell, 3 runs (cell with vacuum, 5 steps): from 23 s (32 atoms, 25 k-points) to 73 s (48 atoms, 30 k-points) on 16 vCPUs (AMD EPYC), summing to 2.0 min.", "r²SCAN single point, 6 runs: from 16 s (8 atoms, 1,560 k-points) to 61 s (48 atoms, 72 k-points, cell with vacuum) on 16 vCPUs (AMD EPYC), summing to 3.0 min.", "Together these used 2.4 vCPU-hours.", "These runs were for 3 cuts of its faces together."]}}